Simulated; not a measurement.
{"formula": "LaInSn2Cl8", "space_group": "P-1", "property": "Bader charges", "method": {"name": "r²SCAN+rVV10, with Bader's analysis of the density", "program": "our DFT code", "known_error": "In our tests on over 100 crystals, our DFT code's and VASP's mean charges of an element differed by 0.01 e in the median, and by about 0.3 e at most, in perchlorates, where our DFT code's match a calculation with all the electrons."}, "notes": ["A Bader charge is not an oxidation state: in a salt it's usually smaller, and in an alloy it also counts how the atoms share the space.", "Our own script averages the atoms' charges, and gives any maximum of the density on a bond between two like atoms of a non-metal or metalloid to those atoms.", "The values leave out spin–orbit coupling.", "The remaining notes are on the crystal's structure and ground state.", "The gap of a halide in r²SCAN+rVV10 is typically 25 to 35% too narrow, by our tests."], "values": {"mean_charges_e": {"La": 2.13, "In": 0.83, "Sn": 1.34, "Cl": -0.71}, "mean_basin_volumes_Å3": {"La": 21.2, "In": 31.6, "Sn": 25.6, "Cl": 32.8}}, "structure": {"cell": {"a": 6.028, "b": 6.692, "c": 9.269, "alpha": 85.14, "beta": 85.26, "gamma": 90.34}, "sites": [["La", "1a", 0, 0, 0], ["In", "1b", 0, 0, 0.5], ["Sn", "2i", 0.5331, 0.5114, 0.7391], ["Cl", "2i", 0.2305, 0.8299, 0.7695], ["Cl", "2i", 0.2713, 0.8683, 0.2186], ["Cl", "2i", 0.262, 0.3544, 0.9641], ["Cl", "2i", 0.2588, 0.3738, 0.5786]], "relaxed_in": "r²SCAN+rVV10", "starting_structure": "a calculated one from the Alexandria database"}, "ground_state": {"method": "r²SCAN+rVV10", "program": "our DFT code", "energy_above_hull_meV_per_atom": 98, "magnetic_order": "none"}, "run_times": {"this_property": ["Our DFT code, r²SCAN+rVV10 single point with Bader charges (12 atoms, 108 k-points): 16 s on 16 vCPUs (Intel Xeon)."]}}